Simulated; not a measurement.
{"material": "amorphous Si₁O₀.₈N₀.₈ on Si₃Ge", "family": "amorphous insulators on silicon, germanium and other cubic channels", "design": {"channel": "Si3Ge", "host": "Si", "guest": null, "share": 0.2, "nitrogen": 0.5}, "what": "one periodic stack of amorphous Si₁O₀.₈N₀.₈ and Si₃Ge(001), with two interfaces", "formula": "Ge24N50O51Si119", "method": "A stack is periodic, with two abrupt interfaces on Si₃Ge(001), and has no native oxide, interlayer, hydrogen or fixed charge. The insulator has just enough extra anions to take the electrons of the faces' cut bonds. The channel is an unstrained, ordered cell of eight atoms, and not a random alloy. The insulator was melted and quenched between the faces by the learned potential PET-MAD, with every mass set to 25 u, under restraints that keep the channel whole, its back bonds free of anions, the anions apart and the film unpolarised. Then r²SCAN relaxed it for up to about eight steps at one k-point, with the channel's inner planes held, and lined up the two sides by the potentials at their atoms. The insulator's edges are medians over 5 cells of the glass alone, which PET-MAD quenched and r²SCAN relaxed. They are from PBE0 with 1/ε∞ of exact exchange, in one snapshot of PET-MAD's zero-point and 300 K vibrations. The channel's edges are HSE06's at r²SCAN's lattice, with the valence edge raised as spin–orbit coupling raises r²SCAN's. The code is our DFT code, but for the channel's lattice and spin–orbit shift and the glass's ε∞, which are VASP's.", "check_against_measurements": {"summary": "This method failed its check, against internal photoemission from one group on 12 channels and photoemission from seven groups on silicon. Between channels, a change in the insulator's conduction edge over the channel's valence edge was 0.68 eV off (root mean square), where 0.5 was allowed and predicting no change gives 0.70. A change of insulator was 0.69 eV off for electrons, against 0.64, and 0.87 for holes, against 0.92. Without silica, both were about twice as far off as predicting no change. Against internal photoemission, the conduction edges of insulators other than silica lay 0.5 eV too low on silicon, on average, and 0.5 eV too high on germanium. Barriers for holes were 0.7 eV too high on average, and Al₂O₃'s and HfO₂'s on silicon 0.9 to 2.3 eV too high. Nine of the alloy channels weren't compared, SiGe among them. The channel's gap, which the barrier for electrons subtracts, is unchecked, as are the density, the permittivity and the bonds.", "properties": {}}, "caveats": ["The potential feels no long-range field, and it sets where the ions near the interface end up, and so the interface's dipole. Melting eight pairs again in r²SCAN moved their mean barriers by up to 0.7 eV, and the standard errors leave that out.", "A stack has a gap if r²SCAN gives it over 0.3 eV at its one k-point. The others are averaged in, and the mean is unsound if they are the majority.", "By our own rule, a cell is partly crystallised if its cations' strongest Bragg peak is over half a perfect crystal's. Glassy ones have 0.15 to 0.4 of it, and some lie between.", "The hybrid's gaps of these glasses can miss those of real films by about 2 eV either way. Silica's is 9.9 eV against a measured 8.9 (Afanas'ev and Stesmans, 2000)."], "against_photoemission": "This very pair wasn't compared. In the check's SiO₂ on Si, the insulator's conduction edge over the channel's valence edge is 0.11 eV below the median of 3 series of measurements (whose values span 0.2 eV), and the barrier for holes is 1.13 eV above the median of 5 series of measurements (whose values span 0.5 eV). Nitrogen moves the valence edge, and this design may miss by another amount.", "this_stack": {"electron_barrier_ev": null, "hole_barrier_ev": null, "r2scan_gap_at_one_k_point_ev": 0.055}, "mean_of_all_stacks": {"electron_barrier_ev": null, "hole_barrier_ev": null, "percent_with_a_gap": 20.0}, "partly_crystallised": false, "strongest_bragg_peak_of_the_cations": 0.165, "mean_atom_of_the_channel_faces": {"bonds_to_insulator_anions": 1.938, "bonds_to_insulator_cations": 0.188, "bonds_along_the_face": 0.125, "share_with_under_four_bonds": 0.125}, "largest_force_left_ev_angstrom": 0.113, "quench_ps": 13.8, "structure_from_learned_potential": {"lattice_angstrom": [[10.99, 0.0, 0.0], [0.0, 10.99, 0.0], [0.0, 0.0, 32.173]], "sites_fractional": [["Si", 0.9644, 0.9898, 0.4311], ["Si", 0.2688, 0.2703, 0.4265], ["Si", 0.9746, 0.4553, 0.4289], ["Si", 0.246, 0.758, 0.4237], ["Si", 0.5628, 0.0577, 0.4253], ["Si", 0.7641, 0.2682, 0.4246], ["Si", 0.456, 0.4845, 0.421], ["Si", 0.7741, 0.7946, 0.4583], ["Ge", 0.1161, 0.3603, 0.382], ["Si", 0.388, 0.1307, 0.388], ["Ge", 0.1065, 0.8787, 0.3863], ["Si", 0.3653, 0.6312, 0.3806], ["Ge", 0.6211, 0.3855, 0.3853], ["Si", 0.8794, 0.1341, 0.3842], ["Ge", 0.6461, 0.8752, 0.3889], ["Si", 0.8708, 0.6338, 0.3978], ["Si", 0.9979, 0.2442, 0.3385], ["Ge", 0.2506, 0.0036, 0.3447], ["Si", 0.9915, 0.7424, 0.3445], ["Ge", 0.2435, 0.4951, 0.3403], ["Si", 0.4999, 0.2527, 0.3416], ["Ge", 0.7553, 0.0026, 0.3415], ["Si", 0.505, 0.7577, 0.3428], ["Ge", 0.7544, 0.5159, 0.345], ["Si", 0.1236, 0.1264, 0.2989], ["Si", 0.3764, 0.3736, 0.2989], ["Si", 0.1236, 0.6264, 0.2989], ["Si", 0.3764, 0.8736, 0.2989], ["Si", 0.6236, 0.1264, 0.2989], ["Si", 0.8764, 0.3736, 0.2989], ["Si", 0.6236, 0.6264, 0.2989], ["Si", 0.8764, 0.8736, 0.2989], ["Si", 0.9986, 0.0014, 0.2571], ["Si", 0.2514, 0.2486, 0.2571], ["Si", 0.9986, 0.5014, 0.2571], ["Si", 0.2514, 0.7486, 0.2571], ["Si", 0.4986, 0.0014, 0.2571], ["Si", 0.7514, 0.2486, 0.2571], ["Si", 0.4986, 0.5014, 0.2571], ["Si", 0.7514, 0.7486, 0.2571], ["Ge", 0.1236, 0.3736, 0.2144], ["Si", 0.3764, 0.1264, 0.2144], ["Ge", 0.1236, 0.8736, 0.2144], ["Si", 0.3764, 0.6264, 0.2144], ["Ge", 0.6236, 0.3736, 0.2144], ["Si", 0.8764, 0.1264, 0.2144], ["Ge", 0.6236, 0.8736, 0.2144], ["Si", 0.8764, 0.6264, 0.2144], ["Si", 0.9986, 0.2486, 0.1708], ["Ge", 0.2514, 0.0014, 0.1708], ["Si", 0.9986, 0.7486, 0.1708], ["Ge", 0.2514, 0.5014, 0.1708], ["Si", 0.4986, 0.2486, 0.1708], ["Ge", 0.7514, 0.0014, 0.1708], ["Si", 0.4986, 0.7486, 0.1708], ["Ge", 0.7514, 0.5014, 0.1708], ["Si", 0.1236, 0.1264, 0.1281], ["Si", 0.3764, 0.3736, 0.1281], ["Si", 0.1236, 0.6264, 0.1281], ["Si", 0.3764, 0.8736, 0.1281], ["Si", 0.6236, 0.1264, 0.1281], ["Si", 0.8764, 0.3736, 0.1281], ["Si", 0.6236, 0.6264, 0.1281], ["Si", 0.8764, 0.8736, 0.1281], ["Si", 0.9932, 0.0045, 0.0884], ["Si", 0.2559, 0.2545, 0.0843], ["Si", 0.0053, 0.4979, 0.0851], ["Si", 0.2563, 0.7458, 0.0884], ["Si", 0.5179, 0.9856, 0.085], ["Si", 0.755, 0.2426, 0.0858], ["Si", 0.4964, 0.4996, 0.0852], ["Si", 0.7502, 0.7552, 0.0867], ["Ge", 0.1384, 0.3918, 0.0365], ["Si", 0.407, 0.1331, 0.0496], ["Ge", 0.1096, 0.8632, 0.0508], ["Si", 0.3835, 0.6349, 0.0425], ["Ge", 0.6382, 0.3804, 0.0433], ["Si", 0.8891, 0.1324, 0.0427], ["Ge", 0.6502, 0.8678, 0.0331], ["Si", 0.8899, 0.644, 0.0488], ["Si", 0.0376, 0.2326, 0.0007], ["Ge", 0.2697, 0.9828, 0.026], ["Si", 0.0228, 0.7309, 0.0004], ["Ge", 0.2049, 0.5978, 0.9987], ["Si", 0.5077, 0.184, 0.9851], ["Ge", 0.7685, 0.0391, 0.9878], ["Si", 0.5436, 0.6988, 0.9958], ["Ge", 0.7746, 0.5235, 0.0057], ["N", 0.4058, 0.8249, 0.8167], ["Si", 0.7681, 0.9349, 0.8636], ["N", 0.9673, 0.4404, 0.7448], ["Si", 0.9518, 0.2791, 0.8466], ["Si", 0.1536, 0.1091, 0.8646], ["N", 0.0433, 0.627, 0.5385], ["O", 0.1998, 0.2633, 0.4736], ["Si", 0.9922, 0.4896, 0.8601], ["Si", 0.1311, 0.6073, 0.4946], ["O", 0.1836, 0.83, 0.5556], ["N", 0.407, 0.8552, 0.7309], ["Si", 0.1536, 0.5459, 0.5664], ["Si", 0.902, 0.8762, 0.9219], ["O", 0.0196, 0.7712, 0.6125], ["Si", 0.8894, 0.6452, 0.5338], ["O", 0.6624, 0.2072, 0.78], ["O", 0.3596, 0.2237, 0.5764], ["N", 0.159, 0.101, 0.9178], ["N", 0.1058, 0.4289, 0.5981], ["N", 0.3918, 0.8353, 0.5961], ["O", 0.8196, 0.543, 0.5066], ["O", 0.4244, 0.512, 0.8347], ["Si", 0.4204, 0.1136, 0.5512], ["Si", 0.7808, 0.1349, 0.801], ["N", 0.2379, 0.5133, 0.5216], ["N", 0.6359, 0.9948, 0.64], ["O", 0.9418, 0.6841, 0.7522], ["Si", 0.2132, 0.0174, 0.6523], ["Si", 0.2584, 0.6187, 0.7109], ["Si", 0.069, 0.88, 0.5835], ["N", 0.1751, 0.7531, 0.723], ["Si", 0.8978, 0.5564, 0.7728], ["O", 0.3836, 0.1754, 0.9546], ["O", 0.3438, 0.8526, 0.8969], ["N", 0.9422, 0.6069, 0.6741], ["Si", 0.0664, 0.8577, 0.8456], ["N", 0.8661, 0.3578, 0.4547], ["N", 0.9665, 0.2564, 0.9526], ["O", 0.602, 0.5953, 0.7017], ["Si", 0.2215, 0.4112, 0.4812], ["N", 0.9511, 0.1773, 0.7137], ["O", 0.8243, 0.6394, 0.5811], ["N", 0.2969, 0.9438, 0.9708], ["N", 0.6325, 0.113, 0.973], ["N", 0.6302, 0.5737, 0.9783], ["Si", 0.9992, 0.1269, 0.9233], ["O", 0.8506, 0.9754, 0.6824], ["N", 0.965, 0.9663, 0.5555], ["Si", 0.5417, 0.9372, 0.7257], ["N", 0.3462, 0.4026, 0.4458], ["Si", 0.5289, 0.6551, 0.6636], ["O", 0.0043, 0.9217, 0.7371], ["O", 0.5589, 0.6962, 0.7734], ["N", 0.9143, 0.0149, 0.9477], ["Si", 0.5704, 0.779, 0.5287], ["Si", 0.2603, 0.0911, 0.9554], ["N", 0.4931, 0.4611, 0.9153], ["Si", 0.6157, 0.1433, 0.6623], ["Si", 0.9072, 0.0295, 0.7252], ["O", 0.0411, 0.9874, 0.4765], ["Si", 0.418, 0.7455, 0.7714], ["N", 0.5439, 0.0864, 0.7105], ["O", 0.0779, 0.7974, 0.8005], ["O", 0.5163, 0.0207, 0.573], ["Si", 0.9748, 0.2812, 0.7546], ["Si", 0.9178, 0.7077, 0.641], ["N", 0.8684, 0.7747, 0.5054], ["N", 0.946, 0.2059, 0.6146], ["O", 0.6503, 0.8591, 0.8423], ["N", 0.9278, 0.8826, 0.8678], ["O", 0.5095, 0.9931, 0.4679], ["O", 0.3165, 0.3742, 0.6388], ["Si", 0.0069, 0.4857, 0.694], ["Si", 0.0136, 0.3127, 0.5801], ["O", 0.2914, 0.3894, 0.7849], ["O", 0.1857, 0.7217, 0.4692], ["Si", 0.5924, 0.438, 0.9521], ["N", 0.6318, 0.8027, 0.574], ["N", 0.5227, 0.2366, 0.6392], ["Si", 0.1842, 0.3124, 0.8068], ["O", 0.7506, 0.55, 0.7674], ["Si", 0.3247, 0.8764, 0.5503], ["Si", 0.5389, 0.9065, 0.6083], ["Si", 0.3949, 0.4903, 0.7846], ["O", 0.427, 0.1813, 0.7819], ["N", 0.4245, 0.807, 0.5159], ["N", 0.4366, 0.0287, 0.8493], ["Si", 0.9289, 0.9227, 0.5044], ["Si", 0.5313, 0.9237, 0.8239], ["Si", 0.6139, 0.2311, 0.4965], ["O", 0.9288, 0.3702, 0.5435], ["N", 0.0024, 0.151, 0.8696], ["N", 0.8334, 0.9429, 0.4589], ["Si", 0.5506, 0.1399, 0.7593], ["N", 0.1685, 0.5075, 0.6883], ["N", 0.3362, 0.6144, 0.7591], ["O", 0.2608, 0.8605, 0.6559], ["Si", 0.8906, 0.2384, 0.6654], ["O", 0.6638, 0.8646, 0.7138], ["Si", 0.382, 0.2459, 0.6262], ["Si", 0.2108, 0.4744, 0.6367], ["Si", 0.4776, 0.8508, 0.4673], ["Si", 0.4701, 0.4177, 0.8693], ["O", 0.1642, 0.1361, 0.9951], ["Si", 0.3324, 0.8087, 0.944], ["O", 0.9291, 0.5683, 0.8229], ["O", 0.1151, 0.2476, 0.7684], ["N", 0.2327, 0.6838, 0.947], ["O", 0.2977, 0.1308, 0.6451], ["O", 0.7538, 0.8781, 0.9129], ["N", 0.3713, 0.6517, 0.6712], ["Si", 0.6159, 0.5745, 0.7511], ["N", 0.6223, 0.7766, 0.4793], ["N", 0.8898, 0.3851, 0.8817], ["O", 0.2076, 0.0067, 0.7037], ["N", 0.9899, 0.7635, 0.9478], ["O", 0.5371, 0.3409, 0.9914], ["O", 0.3137, 0.0183, 0.5367], ["O", 0.4868, 0.1831, 0.5126], ["N", 0.6516, 0.1753, 0.4493], ["Si", 0.4012, 0.1709, 0.8319], ["O", 0.5268, 0.4596, 0.7639], ["N", 0.0761, 0.3794, 0.8364], ["N", 0.2355, 0.6122, 0.6069], ["O", 0.0526, 0.5588, 0.8995], ["N", 0.752, 0.0755, 0.8469], ["Si", 0.7289, 0.902, 0.6686], ["N", 0.6947, 0.3295, 0.5196], ["O", 0.6037, 0.5998, 0.6225], ["O", 0.7166, 0.3617, 0.9405], ["O", 0.8902, 0.4821, 0.9677], ["N", 0.8891, 0.2495, 0.7992], ["Si", 0.7037, 0.6986, 0.6049], ["Si", 0.0449, 0.7881, 0.752], ["O", 0.1324, 0.7599, 0.8758], ["Si", 0.8263, 0.3928, 0.5071], ["N", 0.0909, 0.491, 0.463], ["N", 0.2514, 0.2067, 0.8397], ["O", 0.5413, 0.7989, 0.6514], ["O", 0.4647, 0.7599, 0.9587], ["O", 0.5623, 0.9843, 0.7769], ["Si", 0.2658, 0.8709, 0.7089], ["Si", 0.8657, 0.3711, 0.9344], ["N", 0.1057, 0.0003, 0.6156], ["N", 0.7432, 0.2209, 0.6744], ["N", 0.1803, 0.968, 0.8444], ["N", 0.7819, 0.7788, 0.6415], ["Si", 0.1014, 0.6882, 0.9175], ["O", 0.9615, 0.3702, 0.6672], ["O", 0.0842, 0.1979, 0.5564], ["Si", 0.0164, 0.0955, 0.5852], ["Si", 0.3154, 0.7327, 0.6276], ["Si", 0.3253, 0.9132, 0.8517], ["O", 0.8187, 0.0334, 0.7653], ["O", 0.3728, 0.8339, 0.4338], ["O", 0.4809, 0.2806, 0.8538]]}, "structure_after_r2scan": {"lattice_angstrom": [[10.99, 0.0, 0.0], [0.0, 10.99, 0.0], [0.0, 0.0, 32.173]], "sites_fractional": [["Si", 0.9597, 0.9863, 0.4298], ["Si", 0.2669, 0.2686, 0.4256], ["Si", 0.97, 0.4504, 0.4281], ["Si", 0.2407, 0.756, 0.4229], ["Si", 0.5572, 0.0509, 0.4247], ["Si", 0.7562, 0.2645, 0.4231], ["Si", 0.4543, 0.4875, 0.4219], ["Si", 0.7683, 0.7862, 0.4553], ["Ge", 0.1127, 0.3587, 0.3811], ["Si", 0.3859, 0.1287, 0.3877], ["Ge", 0.1032, 0.878, 0.3855], ["Si", 0.3613, 0.631, 0.3802], ["Ge", 0.6151, 0.3849, 0.3846], ["Si", 0.8766, 0.1328, 0.3839], ["Ge", 0.6417, 0.8731, 0.3878], ["Si", 0.8687, 0.6304, 0.3987], ["Si", 0.9951, 0.2415, 0.3376], ["Ge", 0.2497, 0.0023, 0.3443], ["Si", 0.9894, 0.7403, 0.3441], ["Ge", 0.2429, 0.4933, 0.3402], ["Si", 0.498, 0.2508, 0.341], ["Ge", 0.7542, 0.0012, 0.3409], ["Si", 0.5018, 0.7559, 0.3423], ["Ge", 0.7528, 0.5138, 0.3449], ["Si", 0.1236, 0.1264, 0.2989], ["Si", 0.3764, 0.3736, 0.2989], ["Si", 0.1236, 0.6264, 0.2989], ["Si", 0.3764, 0.8736, 0.2989], ["Si", 0.6236, 0.1264, 0.2989], ["Si", 0.8764, 0.3736, 0.2989], ["Si", 0.6236, 0.6264, 0.2989], ["Si", 0.8764, 0.8736, 0.2989], ["Si", 0.9986, 0.0014, 0.2571], ["Si", 0.2514, 0.2486, 0.2571], ["Si", 0.9986, 0.5014, 0.2571], ["Si", 0.2514, 0.7486, 0.2571], ["Si", 0.4986, 0.0014, 0.2571], ["Si", 0.7514, 0.2486, 0.2571], ["Si", 0.4986, 0.5014, 0.2571], ["Si", 0.7514, 0.7486, 0.2571], ["Ge", 0.1236, 0.3736, 0.2144], ["Si", 0.3764, 0.1264, 0.2144], ["Ge", 0.1236, 0.8736, 0.2144], ["Si", 0.3764, 0.6264, 0.2144], ["Ge", 0.6236, 0.3736, 0.2144], ["Si", 0.8764, 0.1264, 0.2144], ["Ge", 0.6236, 0.8736, 0.2144], ["Si", 0.8764, 0.6264, 0.2144], ["Si", 0.9986, 0.2486, 0.1708], ["Ge", 0.2514, 0.0014, 0.1708], ["Si", 0.9986, 0.7486, 0.1708], ["Ge", 0.2514, 0.5014, 0.1708], ["Si", 0.4986, 0.2486, 0.1708], ["Ge", 0.7514, 0.0014, 0.1708], ["Si", 0.4986, 0.7486, 0.1708], ["Ge", 0.7514, 0.5014, 0.1708], ["Si", 0.1236, 0.1264, 0.1281], ["Si", 0.3764, 0.3736, 0.1281], ["Si", 0.1236, 0.6264, 0.1281], ["Si", 0.3764, 0.8736, 0.1281], ["Si", 0.6236, 0.1264, 0.1281], ["Si", 0.8764, 0.3736, 0.1281], ["Si", 0.6236, 0.6264, 0.1281], ["Si", 0.8764, 0.8736, 0.1281], ["Si", 0.9936, 0.003, 0.0884], ["Si", 0.253, 0.2564, 0.0842], ["Si", 0.0044, 0.498, 0.0849], ["Si", 0.2547, 0.7464, 0.0881], ["Si", 0.5152, 0.9867, 0.0846], ["Si", 0.7551, 0.2402, 0.0854], ["Si", 0.4953, 0.4984, 0.0848], ["Si", 0.7492, 0.7552, 0.0863], ["Ge", 0.1339, 0.3911, 0.0353], ["Si", 0.399, 0.1312, 0.0495], ["Ge", 0.105, 0.8595, 0.0496], ["Si", 0.3795, 0.6328, 0.0422], ["Ge", 0.6364, 0.3773, 0.0436], ["Si", 0.8865, 0.1272, 0.0423], ["Ge", 0.6452, 0.8639, 0.032], ["Si", 0.8845, 0.6398, 0.0482], ["Si", 0.0326, 0.23, 0.0005], ["Ge", 0.2602, 0.984, 0.0254], ["Si", 0.0162, 0.7268, 0.9998], ["Ge", 0.1989, 0.5959, 0.9995], ["Si", 0.5006, 0.1823, 0.9859], ["Ge", 0.7611, 0.0333, 0.9891], ["Si", 0.5357, 0.6971, 0.9948], ["Ge", 0.7659, 0.5209, 0.0048], ["N", 0.3972, 0.8172, 0.8166], ["Si", 0.7582, 0.9254, 0.863], ["N", 0.9568, 0.4295, 0.7443], ["Si", 0.9421, 0.27, 0.8461], ["Si", 0.1448, 0.1025, 0.8643], ["N", 0.0346, 0.6203, 0.5375], ["O", 0.1978, 0.2606, 0.4725], ["Si", 0.9844, 0.4807, 0.8598], ["Si", 0.1228, 0.6026, 0.4937], ["O", 0.1752, 0.8199, 0.5539], ["N", 0.3969, 0.8466, 0.7304], ["Si", 0.1444, 0.5393, 0.5658], ["Si", 0.8942, 0.8718, 0.9215], ["O", 0.0094, 0.7607, 0.6109], ["Si", 0.8806, 0.6377, 0.5319], ["O", 0.6555, 0.1974, 0.7779], ["O", 0.3459, 0.2099, 0.5744], ["N", 0.1533, 0.0972, 0.9174], ["N", 0.0961, 0.4207, 0.5966], ["N", 0.3824, 0.8241, 0.5948], ["O", 0.8165, 0.5356, 0.5029], ["O", 0.4094, 0.5051, 0.8355], ["Si", 0.412, 0.1017, 0.5498], ["Si", 0.7717, 0.1242, 0.7998], ["N", 0.2304, 0.5096, 0.5208], ["N", 0.6248, 0.982, 0.6386], ["O", 0.9351, 0.6725, 0.7514], ["Si", 0.2011, 0.0076, 0.6515], ["Si", 0.2502, 0.6078, 0.7102], ["Si", 0.0601, 0.8692, 0.5818], ["N", 0.1654, 0.7426, 0.7218], ["Si", 0.8891, 0.5462, 0.7724], ["O", 0.3788, 0.1724, 0.9544], ["O", 0.3324, 0.8493, 0.8967], ["N", 0.9344, 0.5959, 0.673], ["Si", 0.057, 0.8503, 0.8449], ["N", 0.8615, 0.3507, 0.4527], ["N", 0.9588, 0.2517, 0.9525], ["O", 0.5925, 0.5879, 0.7022], ["Si", 0.2174, 0.4087, 0.4802], ["N", 0.9422, 0.1661, 0.7129], ["O", 0.8099, 0.627, 0.5774], ["N", 0.2896, 0.9411, 0.9706], ["N", 0.6269, 0.1117, 0.9746], ["N", 0.6221, 0.5724, 0.9773], ["Si", 0.9928, 0.1213, 0.9236], ["O", 0.8406, 0.9627, 0.6816], ["N", 0.9573, 0.9569, 0.5537], ["Si", 0.532, 0.9283, 0.7248], ["N", 0.3401, 0.4026, 0.4439], ["Si", 0.5205, 0.6427, 0.663], ["O", 0.9946, 0.91, 0.7354], ["O", 0.5497, 0.6902, 0.7733], ["N", 0.9081, 0.0089, 0.9477], ["Si", 0.5645, 0.765, 0.5271], ["Si", 0.2553, 0.0883, 0.9547], ["N", 0.4795, 0.4533, 0.9163], ["Si", 0.6062, 0.1328, 0.66], ["Si", 0.8977, 0.0186, 0.7242], ["O", 0.0357, 0.9808, 0.4751], ["Si", 0.4084, 0.738, 0.7713], ["N", 0.5367, 0.0769, 0.7094], ["O", 0.0688, 0.7911, 0.7997], ["O", 0.5072, 0.0082, 0.5714], ["Si", 0.9661, 0.2696, 0.7538], ["Si", 0.911, 0.7026, 0.6422], ["N", 0.8628, 0.7665, 0.5027], ["N", 0.9402, 0.1964, 0.6134], ["O", 0.6414, 0.8484, 0.8419], ["N", 0.9181, 0.8754, 0.8673], ["O", 0.5076, 0.985, 0.4674], ["O", 0.3075, 0.3659, 0.6362], ["Si", 0.9974, 0.4744, 0.6935], ["Si", 0.005, 0.3033, 0.5787], ["O", 0.2815, 0.3817, 0.7839], ["O", 0.1772, 0.7162, 0.4675], ["Si", 0.5829, 0.4346, 0.9519], ["N", 0.6218, 0.79, 0.573], ["N", 0.5072, 0.2196, 0.6375], ["Si", 0.1749, 0.3039, 0.8058], ["O", 0.7416, 0.5425, 0.7676], ["Si", 0.3174, 0.8645, 0.5487], ["Si", 0.5295, 0.893, 0.6067], ["Si", 0.3842, 0.4833, 0.7851], ["O", 0.4202, 0.1747, 0.7813], ["N", 0.4182, 0.7947, 0.5143], ["N", 0.4278, 0.0221, 0.8481], ["Si", 0.9233, 0.9137, 0.5024], ["Si", 0.5232, 0.9163, 0.8236], ["Si", 0.6069, 0.223, 0.4954], ["O", 0.921, 0.3615, 0.5417], ["N", 0.9935, 0.1436, 0.87], ["N", 0.829, 0.935, 0.4562], ["Si", 0.542, 0.1308, 0.7582], ["N", 0.1593, 0.4963, 0.6877], ["N", 0.327, 0.6065, 0.7589], ["O", 0.2524, 0.8508, 0.655], ["Si", 0.8817, 0.2268, 0.6644], ["O", 0.6528, 0.8541, 0.7126], ["Si", 0.3679, 0.2343, 0.6243], ["Si", 0.2009, 0.465, 0.636], ["Si", 0.4727, 0.8433, 0.4668], ["Si", 0.4569, 0.4114, 0.87], ["O", 0.1583, 0.1346, 0.9943], ["Si", 0.3231, 0.8056, 0.9438], ["O", 0.9212, 0.5591, 0.8225], ["O", 0.1065, 0.2379, 0.7677], ["N", 0.2247, 0.679, 0.9467], ["O", 0.2778, 0.1262, 0.6441], ["O", 0.7458, 0.8728, 0.9128], ["N", 0.3625, 0.6403, 0.6705], ["Si", 0.6065, 0.5675, 0.7517], ["N", 0.6163, 0.7662, 0.4772], ["N", 0.8824, 0.3769, 0.8815], ["O", 0.1976, 0.9963, 0.7028], ["N", 0.982, 0.7578, 0.947], ["O", 0.5308, 0.339, 0.9917], ["O", 0.3073, 0.0057, 0.5339], ["O", 0.481, 0.1741, 0.5121], ["N", 0.6464, 0.1685, 0.4479], ["Si", 0.3925, 0.1647, 0.8311], ["O", 0.5176, 0.4537, 0.7657], ["N", 0.0665, 0.3704, 0.8356], ["N", 0.2251, 0.6037, 0.6066], ["O", 0.0451, 0.551, 0.8991], ["N", 0.7395, 0.0651, 0.8455], ["Si", 0.7182, 0.8908, 0.6675], ["N", 0.687, 0.3255, 0.5166], ["O", 0.5969, 0.5867, 0.6224], ["O", 0.7072, 0.3596, 0.9397], ["O", 0.8813, 0.4789, 0.9669], ["N", 0.8812, 0.2374, 0.7987], ["Si", 0.6949, 0.6856, 0.6036], ["Si", 0.0365, 0.7778, 0.7512], ["O", 0.1229, 0.7515, 0.8748], ["Si", 0.8205, 0.3863, 0.5051], ["N", 0.086, 0.4857, 0.4619], ["N", 0.2423, 0.1987, 0.8386], ["O", 0.5316, 0.7857, 0.6498], ["O", 0.4571, 0.7581, 0.9576], ["O", 0.5531, 0.9751, 0.7762], ["Si", 0.2558, 0.8609, 0.7083], ["Si", 0.857, 0.3659, 0.9342], ["N", 0.0967, 0.9888, 0.6138], ["N", 0.7357, 0.205, 0.6695], ["N", 0.1703, 0.961, 0.8439], ["N", 0.7729, 0.7677, 0.6402], ["Si", 0.0936, 0.6811, 0.9169], ["O", 0.952, 0.3593, 0.6666], ["O", 0.0747, 0.1887, 0.5543], ["Si", 0.0089, 0.0862, 0.5836], ["Si", 0.3078, 0.7229, 0.6271], ["Si", 0.316, 0.9069, 0.8511], ["O", 0.8102, 0.0215, 0.7647], ["O", 0.3656, 0.8338, 0.4333], ["O", 0.4697, 0.2757, 0.8534]]}, "definitions": "The barrier for holes is the channel's valence edge less the insulator's, and that for electrons is the insulator's conduction edge less the channel's. By our own rule, the glass's valence edge passes over one filled level for every 20 anions, which in oxides usually puts it 0.2 to 0.7 eV under the highest, and with nitrogen can put it further. Its conduction edge passes over up to as many empty levels that are spread over fewer than ten atoms.", "notes_on_the_results": {"why_null": "Most of this design's stacks have no gap, so charge can cross their interfaces and pin the line-up. The mean barriers are left null, as are those of each stack with no gap."}, "run_times": ["r²SCAN and HSE06 on the channel's crystal in our DFT code (8 atoms): 120 s on 16 vCPUs (Intel Xeon).", "melt, quench and vibrations of the glass with PET-MAD, 6 runs (125 atoms): 1,807 to 3,124 s each on 4 vCPUs (AMD EPYC).", "r²SCAN relaxation of the glass in our DFT code, 5 runs (125 atoms): 89 to 434 s each on 16 vCPUs (AMD EPYC).", "levels of the glass in our DFT code, once with HSE06 and twice with dielectric-dependent PBE0, 5 runs (125 atoms): 281 to 481 s each on 16 vCPUs (AMD EPYC, Intel Xeon).", "r²SCAN relaxation of the glass in our DFT code, with no result: 279 s on 16 vCPUs (AMD EPYC).", "melt and quench of the insulator on the channel with PET-MAD, 10 runs (244 atoms): 1,077 to 2,234 s each on 16 vCPUs (AMD EPYC).", "r²SCAN relaxation of the stack in our DFT code, 10 runs (244 atoms): 136 to 383 s each on 16 vCPUs (Intel Xeon)."]}